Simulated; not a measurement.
{"series": "Monolayers of α-In₂Se₃'s type, with Te–X–Se–In–Te from the bottom", "what_changes": "the element X", "about": "These values are gathered from the members' own records, and the series may have further members that aren't given here. A pair of members is compared in the methods that have both. The methods disagree on it if two put it in opposite orders, each by more than any stated margin, and it's otherwise too close to tell if one is within that margin. Signs are counted likewise. A percentage is null where the mean size is within the margin. Agreement between methods doesn't show that they're right.", "quantities": [{"quantity": "the size of the polarisation, in pC/m", "methods_and_checks": ["Plane-wave PAW DFT in VASP, for free-standing layers with static nuclei, each in its method's own structure. Any values in HSE06 or the RPA are instead single points on the r²SCAN+rVV10 structures. Each layer's type of structure is assumed, and it may never have been made in that form. The cell is hexagonal, with 5 atoms. In the polar form the planes are stacked as AbBcA from the bottom, so that the lower metal is fourfold and the upper one sixfold, and reversal swaps those. The polar shift is the middle anion's height over the metals' mean. A metal counts as sixfold if its second distance to that anion is under 1.38 times its first, unless both metals' are over 1.3 times and they have slid over 0.3 of the lattice constant from the stacking AbCaB. The barrier is the top of the path over the polar form, with that form's lattice held. Polarisations, energies and gaps weren't checked against measurements. r²SCAN+rVV10's polar displacements are 21% off those measured in bulk crystals."], "members": [{"member": "AlInSeTe₂ (Te–Al–Se–In–Te from the bottom)", "note": "Its two polarities differ, and r²SCAN+rVV10's barrier back is 48 meV. In PBEsol and LDA its energies are single points with 18×18 k-points, which is finer than in most cases. Its own record lists a doubt.", "r²SCAN+rVV10": 10.14, "r²SCAN": 9.8, "PBEsol": 9.37, "LDA": 9.59, "HSE06": 10.14}, {"member": "GaInSeTe₂ (Te–Ga–Se–In–Te from the bottom)", "note": "In PBEsol and LDA its energies are single points with 18×18 k-points, which is finer than in most cases. Its own record lists a doubt.", "r²SCAN+rVV10": 10.12, "r²SCAN": 9.8, "PBEsol": 9.13, "LDA": 9.43, "HSE06": 10.29}, {"member": "In₂SeTe₂ (Te–In–Se–In–Te from the bottom)", "note": "In PBEsol and LDA its energies are single points with 18×18 k-points, which is finer than in most cases. Its own record lists a doubt.", "r²SCAN+rVV10": 9.93, "r²SCAN": 9.68, "PBEsol": 9.02, "LDA": 9.3, "HSE06": 10.14}], "agreement": {"margin": 0.1, "all methods": {"on_each_member's_sign": {"agree": 3, "disagree": 0}, "on_each_pair's_order": {"agree": 1, "disagree": 1, "too_close_to_tell": 1}}, "r²SCAN against r²SCAN+rVV10": {"on_each_member's_sign": {"agree": 3, "disagree": 0}, "on_each_pair's_order": {"agree": 2, "disagree": 0, "too_close_to_tell": 1}, "mean_difference": -0.303, "mean_absolute_difference_as_percent_of_the_mean_size": 3.0, "mean_absolute_difference_in_changes_between_members_as_percent_of_their_mean_size": 42.9}, "PBEsol against r²SCAN+rVV10": {"on_each_member's_sign": {"agree": 3, "disagree": 0}, "on_each_pair's_order": {"agree": 2, "disagree": 0, "too_close_to_tell": 1}, "mean_difference": -0.89, "mean_absolute_difference_as_percent_of_the_mean_size": 8.8, "mean_absolute_difference_in_changes_between_members_as_percent_of_their_mean_size": 104.8}, "LDA against r²SCAN+rVV10": {"on_each_member's_sign": {"agree": 3, "disagree": 0}, "on_each_pair's_order": {"agree": 2, "disagree": 0, "too_close_to_tell": 1}, "mean_difference": -0.623, "mean_absolute_difference_as_percent_of_the_mean_size": 6.2, "mean_absolute_difference_in_changes_between_members_as_percent_of_their_mean_size": 66.7}, "HSE06 against r²SCAN+rVV10": {"on_each_member's_sign": {"agree": 3, "disagree": 0}, "on_each_pair's_order": {"agree": 1, "disagree": 0, "too_close_to_tell": 2}, "mean_difference": 0.127, "mean_absolute_difference_as_percent_of_the_mean_size": 1.3, "mean_absolute_difference_in_changes_between_members_as_percent_of_their_mean_size": 100.0}}}, {"quantity": "the barrier to uniform reversal with the lattice held, in meV per cell", "methods_and_checks": ["Plane-wave PAW DFT in VASP, for free-standing layers with static nuclei, each in its method's own structure. Any values in HSE06 or the RPA are instead single points on the r²SCAN+rVV10 structures. Each layer's type of structure is assumed, and it may never have been made in that form. The cell is hexagonal, with 5 atoms. In the polar form the planes are stacked as AbBcA from the bottom, so that the lower metal is fourfold and the upper one sixfold, and reversal swaps those. The polar shift is the middle anion's height over the metals' mean. A metal counts as sixfold if its second distance to that anion is under 1.38 times its first, unless both metals' are over 1.3 times and they have slid over 0.3 of the lattice constant from the stacking AbCaB. The barrier is the top of the path over the polar form, with that form's lattice held. Polarisations, energies and gaps weren't checked against measurements. r²SCAN+rVV10's polar displacements are 21% off those measured in bulk crystals."], "members": [{"member": "AlInSeTe₂ (Te–Al–Se–In–Te from the bottom)", "note": "Its two polarities differ, and r²SCAN+rVV10's barrier back is 48 meV. In PBEsol and LDA its energies are single points with 18×18 k-points, which is finer than in most cases. Its own record lists a doubt.", "r²SCAN+rVV10": 346.12, "r²SCAN": 340.56, "PBEsol": 222.43, "LDA": 231.07, "HSE06": 264.58}, {"member": "GaInSeTe₂ (Te–Ga–Se–In–Te from the bottom)", "note": "In PBEsol and LDA its energies are single points with 18×18 k-points, which is finer than in most cases. Its own record lists a doubt.", "PBEsol": 439.77, "LDA": 450.97}, {"member": "In₂SeTe₂ (Te–In–Se–In–Te from the bottom)", "note": "In PBEsol and LDA its energies are single points with 18×18 k-points, which is finer than in most cases. Its own record lists a doubt.", "r²SCAN+rVV10": 104.4, "r²SCAN": 99.8, "PBEsol": 113.84, "LDA": 100.35, "HSE06": 111.08}], "agreement": {"margin": 0.5, "all methods": {"on_each_member's_sign": {"agree": 3, "disagree": 0}, "on_each_pair's_order": {"agree": 3, "disagree": 0}}, "LDA against PBEsol": {"on_each_member's_sign": {"agree": 3, "disagree": 0}, "on_each_pair's_order": {"agree": 3, "disagree": 0}, "mean_difference": 2.12, "mean_absolute_difference_as_percent_of_the_mean_size": 4.3, "mean_absolute_difference_in_changes_between_members_as_percent_of_their_mean_size": 7.6}, "r²SCAN+rVV10 against PBEsol": {"on_each_member's_sign": {"agree": 2, "disagree": 0}, "on_each_pair's_order": {"agree": 1, "disagree": 0}, "mean_difference": 57.1, "mean_absolute_difference_as_percent_of_the_mean_size": 39.6, "mean_absolute_difference_in_changes_between_members_as_percent_of_their_mean_size": 122.6}, "r²SCAN against PBEsol": {"on_each_member's_sign": {"agree": 2, "disagree": 0}, "on_each_pair's_order": {"agree": 1, "disagree": 0}, "mean_difference": 52.0, "mean_absolute_difference_as_percent_of_the_mean_size": 39.3, "mean_absolute_difference_in_changes_between_members_as_percent_of_their_mean_size": 121.7}, "HSE06 against PBEsol": {"on_each_member's_sign": {"agree": 2, "disagree": 0}, "on_each_pair's_order": {"agree": 1, "disagree": 0}, "mean_difference": 19.7, "mean_absolute_difference_as_percent_of_the_mean_size": 13.4, "mean_absolute_difference_in_changes_between_members_as_percent_of_their_mean_size": 41.4}}}, {"quantity": "the energy with sixfold metals and the middle anion centred (AbCaB) over the polar form's, on that form's lattice, in meV per cell", "methods_and_checks": ["Plane-wave PAW DFT in VASP, for free-standing layers with static nuclei, each in its method's own structure. Any values in HSE06 or the RPA are instead single points on the r²SCAN+rVV10 structures. Each layer's type of structure is assumed, and it may never have been made in that form. The cell is hexagonal, with 5 atoms. In the polar form the planes are stacked as AbBcA from the bottom, so that the lower metal is fourfold and the upper one sixfold, and reversal swaps those. The polar shift is the middle anion's height over the metals' mean. A metal counts as sixfold if its second distance to that anion is under 1.38 times its first, unless both metals' are over 1.3 times and they have slid over 0.3 of the lattice constant from the stacking AbCaB. The barrier is the top of the path over the polar form, with that form's lattice held. Polarisations, energies and gaps weren't checked against measurements. r²SCAN+rVV10's polar displacements are 21% off those measured in bulk crystals."], "members": [{"member": "AlInSeTe₂ (Te–Al–Se–In–Te from the bottom)", "note": "Its two polarities differ, and r²SCAN+rVV10's barrier back is 48 meV. In PBEsol and LDA its energies are single points with 18×18 k-points, which is finer than in most cases. Its own record lists a doubt.", "r²SCAN+rVV10": 671.08, "r²SCAN": 741.69, "PBEsol": 460.28, "LDA": 435.09, "HSE06": 709.18}, {"member": "GaInSeTe₂ (Te–Ga–Se–In–Te from the bottom)", "note": "In PBEsol and LDA its energies are single points with 18×18 k-points, which is finer than in most cases. Its own record lists a doubt.", "r²SCAN+rVV10": 782.62, "r²SCAN": 865.38, "PBEsol": 629.98, "LDA": 592.06, "HSE06": 882.1}, {"member": "In₂SeTe₂ (Te–In–Se–In–Te from the bottom)", "note": "In PBEsol and LDA its energies are single points with 18×18 k-points, which is finer than in most cases. Its own record lists a doubt.", "r²SCAN+rVV10": 341.9, "r²SCAN": 419.43, "PBEsol": 310.04, "LDA": 275.26, "HSE06": 466.27}], "agreement": {"margin": 0.5, "all methods": {"on_each_member's_sign": {"agree": 3, "disagree": 0}, "on_each_pair's_order": {"agree": 3, "disagree": 0}}, "r²SCAN against r²SCAN+rVV10": {"on_each_member's_sign": {"agree": 3, "disagree": 0}, "on_each_pair's_order": {"agree": 3, "disagree": 0}, "mean_difference": 77.0, "mean_absolute_difference_as_percent_of_the_mean_size": 12.9, "mean_absolute_difference_in_changes_between_members_as_percent_of_their_mean_size": 2.8}, "PBEsol against r²SCAN+rVV10": {"on_each_member's_sign": {"agree": 3, "disagree": 0}, "on_each_pair's_order": {"agree": 3, "disagree": 0}, "mean_difference": -132.0, "mean_absolute_difference_as_percent_of_the_mean_size": 22.0, "mean_absolute_difference_in_changes_between_members_as_percent_of_their_mean_size": 40.6}, "LDA against r²SCAN+rVV10": {"on_each_member's_sign": {"agree": 3, "disagree": 0}, "on_each_pair's_order": {"agree": 3, "disagree": 0}, "mean_difference": -164.0, "mean_absolute_difference_as_percent_of_the_mean_size": 27.5, "mean_absolute_difference_in_changes_between_members_as_percent_of_their_mean_size": 38.4}, "HSE06 against r²SCAN+rVV10": {"on_each_member's_sign": {"agree": 3, "disagree": 0}, "on_each_pair's_order": {"agree": 3, "disagree": 0}, "mean_difference": 87.3, "mean_absolute_difference_as_percent_of_the_mean_size": 14.6, "mean_absolute_difference_in_changes_between_members_as_percent_of_their_mean_size": 19.6}}}, {"quantity": "the polar shift, in Å", "methods_and_checks": ["Plane-wave PAW DFT in VASP, for free-standing layers with static nuclei, each in its method's own structure. Any values in HSE06 or the RPA are instead single points on the r²SCAN+rVV10 structures. Each layer's type of structure is assumed, and it may never have been made in that form. The cell is hexagonal, with 5 atoms. In the polar form the planes are stacked as AbBcA from the bottom, so that the lower metal is fourfold and the upper one sixfold, and reversal swaps those. The polar shift is the middle anion's height over the metals' mean. A metal counts as sixfold if its second distance to that anion is under 1.38 times its first, unless both metals' are over 1.3 times and they have slid over 0.3 of the lattice constant from the stacking AbCaB. The barrier is the top of the path over the polar form, with that form's lattice held. Polarisations, energies and gaps weren't checked against measurements. r²SCAN+rVV10's polar displacements are 21% off those measured in bulk crystals."], "members": [{"member": "AlInSeTe₂ (Te–Al–Se–In–Te from the bottom)", "note": "Its two polarities differ, and r²SCAN+rVV10's barrier back is 48 meV. In PBEsol and LDA its energies are single points with 18×18 k-points, which is finer than in most cases. Its own record lists a doubt.", "r²SCAN+rVV10": 0.321, "r²SCAN": 0.319, "PBEsol": 0.342, "LDA": 0.343}, {"member": "GaInSeTe₂ (Te–Ga–Se–In–Te from the bottom)", "note": "In PBEsol and LDA its energies are single points with 18×18 k-points, which is finer than in most cases. Its own record lists a doubt.", "r²SCAN+rVV10": 0.344, "r²SCAN": 0.344, "PBEsol": 0.363, "LDA": 0.362}, {"member": "In₂SeTe₂ (Te–In–Se–In–Te from the bottom)", "note": "In PBEsol and LDA its energies are single points with 18×18 k-points, which is finer than in most cases. Its own record lists a doubt.", "r²SCAN+rVV10": 0.452, "r²SCAN": 0.453, "PBEsol": 0.472, "LDA": 0.471}], "agreement": {"margin": 0.01, "all methods": {"on_each_member's_sign": {"agree": 3, "disagree": 0}, "on_each_pair's_order": {"agree": 3, "disagree": 0}}, "r²SCAN against r²SCAN+rVV10": {"on_each_member's_sign": {"agree": 3, "disagree": 0}, "on_each_pair's_order": {"agree": 3, "disagree": 0}, "mean_difference": -0.000333, "mean_absolute_difference_as_percent_of_the_mean_size": 0.3, "mean_absolute_difference_in_changes_between_members_as_percent_of_their_mean_size": 2.3}, "PBEsol against r²SCAN+rVV10": {"on_each_member's_sign": {"agree": 3, "disagree": 0}, "on_each_pair's_order": {"agree": 3, "disagree": 0}, "mean_difference": 0.02, "mean_absolute_difference_as_percent_of_the_mean_size": 5.4, "mean_absolute_difference_in_changes_between_members_as_percent_of_their_mean_size": 1.5}, "LDA against r²SCAN+rVV10": {"on_each_member's_sign": {"agree": 3, "disagree": 0}, "on_each_pair's_order": {"agree": 3, "disagree": 0}, "mean_difference": 0.0197, "mean_absolute_difference_as_percent_of_the_mean_size": 5.3, "mean_absolute_difference_in_changes_between_members_as_percent_of_their_mean_size": 3.1}}}, {"quantity": "the gap, in eV", "methods_and_checks": ["Plane-wave PAW DFT in VASP, for free-standing layers with static nuclei, each in its method's own structure. Any values in HSE06 or the RPA are instead single points on the r²SCAN+rVV10 structures. Each layer's type of structure is assumed, and it may never have been made in that form. The cell is hexagonal, with 5 atoms. In the polar form the planes are stacked as AbBcA from the bottom, so that the lower metal is fourfold and the upper one sixfold, and reversal swaps those. The polar shift is the middle anion's height over the metals' mean. A metal counts as sixfold if its second distance to that anion is under 1.38 times its first, unless both metals' are over 1.3 times and they have slid over 0.3 of the lattice constant from the stacking AbCaB. The barrier is the top of the path over the polar form, with that form's lattice held. Polarisations, energies and gaps weren't checked against measurements. r²SCAN+rVV10's polar displacements are 21% off those measured in bulk crystals."], "members": [{"member": "AlInSeTe₂ (Te–Al–Se–In–Te from the bottom)", "note": "Its two polarities differ, and r²SCAN+rVV10's barrier back is 48 meV. In PBEsol and LDA its energies are single points with 18×18 k-points, which is finer than in most cases. Its own record lists a doubt.", "r²SCAN+rVV10": 1.035, "r²SCAN": 1.101, "PBEsol": 0.73, "PBEsol with spin–orbit coupling": 0.444, "LDA": 0.664, "HSE06": 1.372}, {"member": "GaInSeTe₂ (Te–Ga–Se–In–Te from the bottom)", "note": "In PBEsol and LDA its energies are single points with 18×18 k-points, which is finer than in most cases. Its own record lists a doubt.", "r²SCAN+rVV10": 0.718, "r²SCAN": 0.721, "PBEsol": 0.4, "PBEsol with spin–orbit coupling": 0.154, "LDA": 0.371, "HSE06": 1.035}, {"member": "In₂SeTe₂ (Te–In–Se–In–Te from the bottom)", "note": "In PBEsol and LDA its energies are single points with 18×18 k-points, which is finer than in most cases. Its own record lists a doubt.", "r²SCAN+rVV10": 1.237, "r²SCAN": 1.266, "PBEsol": 0.891, "PBEsol with spin–orbit coupling": 0.653, "LDA": 0.854, "HSE06": 1.515}], "agreement": {"margin": 0.02, "all methods": {"on_each_member's_sign": {"agree": 3, "disagree": 0}, "on_each_pair's_order": {"agree": 3, "disagree": 0}}, "r²SCAN against r²SCAN+rVV10": {"on_each_member's_sign": {"agree": 3, "disagree": 0}, "on_each_pair's_order": {"agree": 3, "disagree": 0}, "mean_difference": 0.0327, "mean_absolute_difference_as_percent_of_the_mean_size": 3.3, "mean_absolute_difference_in_changes_between_members_as_percent_of_their_mean_size": 12.1}, "PBEsol against r²SCAN+rVV10": {"on_each_member's_sign": {"agree": 3, "disagree": 0}, "on_each_pair's_order": {"agree": 3, "disagree": 0}, "mean_difference": -0.323, "mean_absolute_difference_as_percent_of_the_mean_size": 32.4, "mean_absolute_difference_in_changes_between_members_as_percent_of_their_mean_size": 7.9}, "PBEsol with spin–orbit coupling against r²SCAN+rVV10": {"on_each_member's_sign": {"agree": 3, "disagree": 0}, "on_each_pair's_order": {"agree": 3, "disagree": 0}, "mean_difference": -0.58, "mean_absolute_difference_as_percent_of_the_mean_size": 58.2, "mean_absolute_difference_in_changes_between_members_as_percent_of_their_mean_size": 5.2}, "LDA against r²SCAN+rVV10": {"on_each_member's_sign": {"agree": 3, "disagree": 0}, "on_each_pair's_order": {"agree": 3, "disagree": 0}, "mean_difference": -0.367, "mean_absolute_difference_as_percent_of_the_mean_size": 36.8, "mean_absolute_difference_in_changes_between_members_as_percent_of_their_mean_size": 6.9}, "HSE06 against r²SCAN+rVV10": {"on_each_member's_sign": {"agree": 3, "disagree": 0}, "on_each_pair's_order": {"agree": 3, "disagree": 0}, "mean_difference": 0.311, "mean_absolute_difference_as_percent_of_the_mean_size": 31.2, "mean_absolute_difference_in_changes_between_members_as_percent_of_their_mean_size": 11.4}}}]}